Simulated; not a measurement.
{"material": "Pmmn Cu₃Sn(100) on Pm-3m ZrRu(110)", "family": "joints between two conductors", "design": {"substrate": "ZrRu", "film": "Cu3Sn", "fit": 1}, "method": "One abrupt interface between two stoichiometric slabs in vacuum, at 0 K, with the film strained to the substrate. Indices are on the axes of each space group's standard setting. Each crystal was relaxed beforehand in r²SCAN+rVV10 in VASP. The learned potential PET-MAD ranked its faces and endings, and with D3 chose the arrangement, and but for magnetic metals and some other magnets set the film's thinning and inner displacements and each slab's far face, which DFT holds as they are. r²SCAN+rVV10 in our DFT code (PAW, 480 eV, dipole correction) relaxed up to 6 Å on each side of the interface, and the same atoms of each slab alone, for up to three pairs of endings. The values are those of the pair with the highest work of separation less the cost of its two cuts, which is the potential's less what the bare slabs gain in DFT.", "check_against_measurements": {"summary": "The works were compared with published values for 30 pairs. The 6 pairs of solid elements, whose values rest on estimated surface energies, were 0.27 J/m² off (root mean square), but the 24 of a metal on a carbide, nitride or boride, mostly measured as liquid drops and then raised by 28% (the median by which the solid metals' calculated surface energies exceed their liquids' measured surface tensions), were 1.3 J/m² too high on average, and their differences hardly beat predicting none (1.15 against 1.26 J/m²). The work functions of 41 faces, nearly all of elements, were 0.31 eV off, and 0.11 eV too low on average. Works between other compounds, and the distance, are unchecked. About a fifth of the library was added after this comparison: most of its magnets, ordered alloys and semimetals, every crystal of over 24 atoms, and those with Pr, Nd or a noble gas.", "properties": {"work of separation": {"bar": "missed, with an error in a change of 1.18 J/m², against a bar of 0.45 and 1.44 for predicting no change", "least_change_taken_as_resolved": "1.45 J/m²"}, "contact potential": {"bar": "missed, with an error in a change of 0.41 eV, against a bar of 0.30 and 0.82 for predicting no change", "least_change_taken_as_resolved": "0.45 eV"}}}, "warnings": ["Nothing tests how far the two crystals would react in time, or whether this interface could be grown. Other faces, endings or oxygen contents can give very different values."], "substrate": {"formula": "ZrRu", "space_group": "Pm-3m", "lattice_lengths_A": [3.254, 3.254, 3.254], "face": "(110)", "cells_in_the_ending": 1, "outer_planes_before_relaxing": "ZrRu, ZrRu at 2.3 Å", "on_the_relaxed_bare_face": "each element's outermost atom lies at a depth of 0.0 Å for Zr and 0.2 Å for Ru", "bare_work_function_eV": 4.28}, "film": {"formula": "Cu3Sn", "space_group": "Pmmn", "lattice_lengths_A": [4.282, 5.459, 4.757], "face": "(100)", "cells_in_the_ending": 1, "outer_planes_before_relaxing": "Cu₃Sn, Cu₃Sn at 2.1 Å", "on_the_relaxed_bare_face": "each element's outermost atom lies at a depth of 0.0 Å for Sn and 0.3 Å for Cu", "note": "The lattice lengths are the unstrained crystal's, and the bare levels the strained film's.", "bare_work_function_eV": 4.71}, "fit": "3 cells of Cu₃Sn(100) on 5 of ZrRu(110), with [001] along [1-10], in 74.9 Å² and 122 atoms; the film is strained by −0.7% and −3.2% in the plane and +2.4% along its normal", "values": {"work_of_separation_J_per_m2": 3.21, "shortest_distance_across_A": 2.65, "contact_potential_eV": 0.43}, "standard_errors": {}, "definitions": {"work_of_separation_J_per_m2": "The energy to part the interface into two relaxed slabs, with the film still strained.", "shortest_distance_across_A": "The shortest distance between an atom of the substrate and one of the film.", "contact_potential_eV": "The film's work function less the substrate's, on the bare faces that join."}, "search": ["the learned potential PET-MAD, with D3's dispersion, relaxed 32 placings, and has a work of separation of 3.57 J/m² for this one", "ZrRu ends, before relaxing and in one cell of its face, in ZrRu, ZrRu at 2.3 Å", "Cu₃Sn ends, before relaxing and in one cell of its face, in Cu₃Sn, Cu₃Sn at 2.1 Å"], "other_endings": [], "bonding": "shortest distance across 2.65 Å (Cu–Ru, the film's atom first); contacts within 1.17 times their covalent radii and 0.7 Å of both atoms' shortest: Cu–Ru 14.7 per nm² at 2.65–3.24 Å, Cu–Zr 16.0 per nm² at 2.70–3.03 Å, Sn–Ru 5.3 per nm² at 2.78–2.92 Å, Sn–Zr 5.3 per nm² at 2.93–3.37 Å", "structure": {"cell_A": [[0.0, 4.602, 0.0], [-16.27, 0.0, 0.0], [0.0, 0.0, 35.84]], "symbols": "Zr Ru Zr Ru Zr Ru Zr Ru Zr Ru Zr Ru Zr Ru Zr Ru Zr Ru Zr Ru Zr Ru Zr Ru Zr Ru Zr Ru Zr Ru Zr Ru Zr Ru Zr Ru Zr Ru Zr Ru Zr Ru Zr Ru Zr Ru Zr Ru Zr Ru Cu Cu Cu Sn Cu Cu Cu Sn Cu Cu Cu Sn Cu Cu Cu Sn Cu Cu Cu Sn Cu Cu Cu Sn Cu Cu Cu Sn Cu Cu Cu Sn Cu Cu Cu Sn Cu Cu Cu Sn Cu Cu Cu Sn Cu Cu Cu Sn Cu Cu Cu Sn Cu Cu Cu Sn Cu Cu Cu Sn Cu Cu Cu Sn Cu Cu Cu Sn Cu Cu Cu Sn", "substrate_atoms": 50, "positions_from_the_learned_potential_A": [[-13.01, 0.0, 6.54], [-11.38, 2.3, 6.79], [-13.01, 2.3, 8.86], [-11.39, 4.6, 8.88], [-13.02, 0.0, 11.2], [-11.39, 2.3, 11.2], [-13.02, 2.3, 13.51], [-11.4, 4.58, 13.51], [-13.03, 4.59, 15.84], [-11.38, 2.28, 15.75], [-9.76, 0.0, 6.54], [-8.13, 2.3, 6.79], [-9.76, 2.3, 8.86], [-8.14, 4.6, 8.88], [-9.76, 0.0, 11.2], [-8.14, 2.3, 11.2], [-9.77, 2.26, 13.49], [-8.13, 4.58, 13.52], [-9.77, 4.48, 15.77], [-8.16, 2.28, 15.76], [-6.5, 0.0, 6.54], [-4.87, 2.3, 6.79], [-6.5, 2.3, 8.86], [-4.88, 4.6, 8.88], [-6.51, 0.0, 11.2], [-4.88, 2.3, 11.2], [-6.51, 2.3, 13.52], [-4.89, 0.02, 13.51], [-6.5, 0.0, 15.86], [-4.89, 2.33, 15.76], [-3.25, 0.0, 6.54], [-1.62, 2.3, 6.79], [-3.25, 2.3, 8.86], [-1.63, 4.6, 8.88], [-3.25, 0.0, 11.2], [-1.63, 2.3, 11.2], [-3.26, 2.33, 13.51], [-1.63, 0.03, 13.5], [-3.22, 0.04, 15.78], [-1.62, 2.36, 15.74], [-16.26, 0.0, 6.54], [-14.64, 2.3, 6.79], [-16.26, 2.3, 8.86], [-14.64, 4.6, 8.88], [0.0, 0.0, 11.2], [-14.64, 2.3, 11.2], [-0.0, 2.31, 13.51], [-14.64, 0.01, 13.51], [-0.03, 0.01, 15.78], [-14.63, 2.31, 15.76], [-4.42, 4.3, 28.95], [-3.05, 2.1, 28.96], [-0.37, 2.1, 28.96], [-1.71, 4.39, 29.3], [-1.71, 1.38, 26.85], [-3.0, 3.63, 26.86], [-0.42, 3.63, 26.86], [-4.42, 1.35, 26.84], [-4.42, 4.29, 24.69], [-3.07, 2.13, 24.67], [-0.35, 2.13, 24.67], [-1.71, 4.42, 24.65], [-1.71, 1.43, 22.51], [-3.07, 3.58, 22.52], [-0.34, 3.6, 22.51], [-4.43, 1.31, 22.53], [-4.39, 4.22, 20.41], [-3.06, 2.04, 20.36], [-0.36, 2.04, 20.37], [-1.72, 4.32, 20.36], [-1.69, 1.08, 18.05], [-2.95, 3.34, 18.09], [-0.49, 3.39, 18.14], [-4.42, 1.19, 18.23], [-15.27, 4.3, 28.95], [-13.9, 2.1, 28.96], [-11.22, 2.1, 28.96], [-12.56, 4.39, 29.3], [-12.56, 1.38, 26.85], [-13.85, 3.63, 26.86], [-11.26, 3.63, 26.86], [-15.27, 1.35, 26.84], [-15.27, 4.29, 24.69], [-13.91, 2.13, 24.67], [-11.2, 2.13, 24.67], [-12.55, 4.42, 24.65], [-12.53, 1.45, 22.48], [-13.88, 3.62, 22.49], [-11.19, 3.64, 22.47], [-15.25, 1.32, 22.53], [-15.3, 4.24, 20.39], [-13.89, 2.15, 20.37], [-11.17, 2.21, 20.31], [-12.57, 4.47, 20.27], [-12.57, 1.61, 18.07], [-14.05, 3.58, 18.18], [-11.38, 3.9, 18.02], [-15.25, 1.27, 18.23], [-9.84, 4.3, 28.95], [-8.47, 2.1, 28.96], [-5.79, 2.1, 28.96], [-7.13, 4.39, 29.3], [-7.13, 1.38, 26.85], [-8.42, 3.63, 26.86], [-5.84, 3.63, 26.86], [-9.84, 1.35, 26.84], [-9.84, 4.29, 24.69], [-8.49, 2.13, 24.67], [-5.78, 2.13, 24.67], [-7.13, 4.42, 24.65], [-7.16, 1.45, 22.49], [-8.51, 3.64, 22.48], [-5.8, 3.6, 22.51], [-9.85, 1.34, 22.47], [-9.83, 4.42, 20.12], [-8.52, 2.19, 20.32], [-5.78, 2.11, 20.38], [-7.11, 4.43, 20.31], [-7.12, 1.54, 18.13], [-8.23, 3.85, 18.03], [-5.63, 3.51, 18.2], [-9.83, 1.74, 18.03]], "relaxed_positions_A": [[-13.01, 0.0, 6.54], [-11.38, 2.3, 6.79], [-13.01, 2.3, 8.86], [-11.39, 4.6, 8.88], [-13.02, 0.0, 11.2], [-11.39, 2.3, 11.2], [-13.02, 2.3, 13.5], [-11.4, 4.59, 13.5], [-13.03, 4.61, 15.82], [-11.39, 2.28, 15.74], [-9.76, 0.0, 6.54], [-8.13, 2.3, 6.79], [-9.76, 2.3, 8.86], [-8.14, 4.6, 8.88], [-9.76, 0.0, 11.2], [-8.14, 2.3, 11.2], [-9.76, 2.27, 13.48], [-8.13, 4.59, 13.5], [-9.77, 4.5, 15.77], [-8.15, 2.28, 15.75], [-6.5, 0.0, 6.54], [-4.87, 2.3, 6.79], [-6.5, 2.3, 8.86], [-4.88, 4.6, 8.88], [-6.51, 0.0, 11.2], [-4.88, 2.3, 11.2], [-6.51, 2.31, 13.51], [-4.89, 0.01, 13.49], [-6.5, 0.01, 15.84], [-4.88, 2.36, 15.74], [-3.25, 0.0, 6.54], [-1.62, 2.3, 6.79], [-3.25, 2.3, 8.86], [-1.63, 4.6, 8.88], [-3.25, 0.0, 11.2], [-1.63, 2.3, 11.2], [-3.25, 2.32, 13.49], [-1.63, 0.02, 13.48], [-3.22, 0.04, 15.78], [-1.62, 2.37, 15.73], [-16.26, 0.0, 6.54], [-14.64, 2.3, 6.79], [-16.26, 2.3, 8.86], [-14.64, 4.6, 8.88], [0.0, 0.0, 11.2], [-14.64, 2.3, 11.2], [-0.0, 2.31, 13.49], [-14.64, 0.01, 13.49], [-0.02, 0.01, 15.78], [-14.64, 2.34, 15.74], [-4.42, 4.29, 29.01], [-3.05, 2.09, 29.03], [-0.37, 2.09, 29.03], [-1.71, 4.38, 29.36], [-1.71, 1.38, 26.91], [-3.0, 3.63, 26.92], [-0.41, 3.63, 26.92], [-4.42, 1.34, 26.9], [-4.42, 4.28, 24.75], [-3.06, 2.12, 24.74], [-0.35, 2.12, 24.74], [-1.71, 4.41, 24.71], [-1.7, 1.44, 22.55], [-3.07, 3.59, 22.57], [-0.33, 3.6, 22.56], [-4.43, 1.31, 22.58], [-4.4, 4.22, 20.43], [-3.06, 2.05, 20.37], [-0.36, 2.06, 20.38], [-1.72, 4.34, 20.4], [-1.7, 1.11, 18.06], [-2.96, 3.38, 18.14], [-0.5, 3.41, 18.17], [-4.43, 1.19, 18.22], [-15.26, 4.29, 29.01], [-13.89, 2.09, 29.03], [-11.21, 2.09, 29.03], [-12.56, 4.38, 29.36], [-12.55, 1.38, 26.91], [-13.85, 3.63, 26.92], [-11.26, 3.63, 26.92], [-15.27, 1.34, 26.9], [-15.26, 4.28, 24.75], [-13.91, 2.12, 24.74], [-11.2, 2.12, 24.74], [-12.55, 4.41, 24.71], [-12.54, 1.46, 22.52], [-13.87, 3.62, 22.53], [-11.19, 3.64, 22.5], [-15.25, 1.32, 22.57], [-15.29, 4.24, 20.4], [-13.9, 2.15, 20.38], [-11.17, 2.2, 20.34], [-12.57, 4.47, 20.29], [-12.55, 1.59, 18.09], [-14.05, 3.57, 18.17], [-11.37, 3.88, 18.03], [-15.25, 1.26, 18.22], [-9.84, 4.29, 29.01], [-8.47, 2.09, 29.03], [-5.79, 2.09, 29.03], [-7.13, 4.38, 29.36], [-7.13, 1.38, 26.91], [-8.42, 3.63, 26.92], [-5.84, 3.63, 26.92], [-9.84, 1.34, 26.9], [-9.84, 4.28, 24.75], [-8.49, 2.12, 24.74], [-5.77, 2.12, 24.74], [-7.13, 4.41, 24.71], [-7.15, 1.45, 22.53], [-8.51, 3.63, 22.51], [-5.81, 3.61, 22.54], [-9.85, 1.33, 22.53], [-9.83, 4.39, 20.16], [-8.51, 2.18, 20.35], [-5.77, 2.11, 20.39], [-7.11, 4.44, 20.32], [-7.13, 1.52, 18.13], [-8.24, 3.84, 18.04], [-5.63, 3.51, 18.2], [-9.83, 1.71, 18.06]], "largest_force_eV_per_A": 0.017}, "run_times": ["structure search with the learned potential PET-MAD and D3 (122 atoms): 145 s on 16 vCPUs (AMD EPYC).", "r²SCAN+rVV10 relaxation of a slab in our DFT code, 3 runs (50 to 122 atoms): 203 to 913 s each on 16 vCPUs (Intel Xeon).", "r²SCAN+rVV10 single point of a slab in our DFT code, 3 runs (50 to 122 atoms): 89 to 822 s each on 16 vCPUs (Intel Xeon)."]}